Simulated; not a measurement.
{"step": "Rh(EtCp)* → Rh(cyclo[C(CHCH3)CHCHCHCH])* + H*", "abbreviations": {"EtCp": "ethylcyclopentadienyl, C7H9"}, "face": "Rh(211)", "about": "Part of a network of reactions for the thermal atomic layer deposition of Rh on itself. The slab was cut from the crystal at rev-vdW-DF2's lattice (a = 3.811 Å), and is 8.4 Å thick, with its lowest 50% of atoms held. It has (111) terraces three atoms wide, between (100) steps. In rev-vdW-DF2's tests of this slab with Cl, CO and an adatom, a finer k-mesh than the energies' moved an energy of adsorption by up to 0.02 eV (1.3%), a wider cell (where the site was the same) by 0.006 eV (0.4%), and more held layers by 0.03 eV (1.7%), where the percentages are of those energies' mean size. The clean slab has no moment in rev-vdW-DF2, but r²SCAN+rVV10 has a magnetic state that is 2 meV an atom lower, which isn't used.", "method": "Plane-wave PAW DFT in our DFT code. rev-vdW-DF2 made the structures and vibrations, from starts that learned potentials proposed, and r²SCAN+rVV10, optB88-vdW and RPBE are single points on those structures. optB88-vdW is close kin to rev-vdW-DF2, so their agreement shows little, and RPBE has no dispersion, so it binds large fragments too weakly. A star marks what is adsorbed. Each fragment is alone in its cell on a clean face, where a film that grows is crowded and rough. Energies are electronic, with no zero-point energy unless they say so. The slab is Rh72, with its lowest 36 atoms held, in a cell of 1.07 nm² by 25 Å, with a dipole correction. Its k-mesh is 2×2 shifted for structures and 3×3 for energies, which are extrapolated from a Gaussian smearing of 0.2 eV. Each energy had a search for lower electronic states. rev-vdW-DF2's also tested for a magnet, and the other methods have spin only where it found one. Wavenumbers are with the slab held still, so by the reduced mass the stretch of a bond to one of its atoms is too low, by up to about half where that atom is much the lighter. Reactants and products are each at their lowest found, and apart, from runs that aren't among those timed here. Atoms count as bonded within 1.22 times the sum of their covalent radii plus 0.1 Å, and hollows of different stacking aren't told apart.", "search": "The learned potential PET-MAD began 18 scans and 40 guesses with the bonds half made, and refined the lowest, which it also tried at 24 other places. Another learned potential climbed from 32 copies of the lowest tops. DFT tried 3 of the lowest paths, and a lower one may exist. Moves between sites and conformers are taken to be faster than the step. One calculator jumped between all these structures, which is the likely cause of any warning on its trajectory's energy.", "known_errors": ["Against 15 barriers of small molecules on Ru, Rh, Ir and NiAl, derived from measurements (three are those of functionals that match molecular beams, one of them RPBE), the mean absolute error was 0.41 eV (46% of the mean size) in rev-vdW-DF2, 0.50 (55%) in r²SCAN+rVV10, 0.35 (39%) in optB88-vdW and 0.16 (18%) in RPBE. On average rev-vdW-DF2 put the 7 from the gas 0.56 eV (77%) too low, the 5 splittings on the surface 0.29 eV (31%) too low and the 3 recombinations 0.28 eV (22%) too high. In rev-vdW-DF2, 29 differences between them of over 0.2 eV (0.87 on average) were 58% off, and 86% had the right sign. So rev-vdW-DF2 missed our pass mark (0.2 eV and 25%, with differences under 50% off and 85% right in sign). RPBE met it. Trends between faces are barely tested. No measured case had a halogen, a precursor or a large ligand, or was on Mo or a silicide.", "In all 26 whole reactions that were checked against tabulated enthalpies (of metal halides, carbonyls and RuO₄), all four methods put the way from the gaseous precursor to the film too far uphill, by a mean 1.6 to 1.9 eV a molecule (47% to 57% of the mean size). Their spread doesn't show this error, and how it's shared among the steps is unknown.", "A random 162 steps were searched again on PET-MAD alone, about three times as hard and from another seed. In rev-vdW-DF2 its top was over 0.1 eV lower (about 14% of a typical barrier) in 24, and that much higher in 11. Only 10 of the lower ones were converged saddles that lead to the products, and those were at most 0.5 eV lower.", "As a test of the program alone, VASP made r²SCAN+rVV10 single points on the same structures for 1099 steps of smaller fragments without spin. Its barriers differed from our DFT code's by a mean 0.004 eV (0.6% of their mean size), and by at most 0.03."], "outcome": "The top is a saddle that was converged on DFT's forces, with a negative curvature along its mode. DFT relaxations from its two sides gave the structures before and after it. Those could stop at 0.05 eV/Å, so either may be a shelf and no true minimum.", "top_above_the_reactants_eV": {"rev-vdW-DF2": 0.57, "r²SCAN+rVV10": 0.57, "optB88-vdW": 0.65, "RPBE": 0.58, "range": "0.08 eV, 14% of their mean size (0.08 eV without RPBE)"}, "reaction_energy_eV": {"rev-vdW-DF2": -0.35, "r²SCAN+rVV10": -0.44, "optB88-vdW": -0.27, "RPBE": -0.13, "range": "0.31 eV, 104% of their mean size (0.17 eV without RPBE)", "signs": "agree"}, "rates": {"about": "By transition-state theory, at kT/h over the highest in free energy of the top and the two sides, with no tunnelling, diffusion or count of equivalent paths. Where two fragments meet, a constant is per site, and is to be multiplied by both coverages. The adsorbate's atoms vibrate harmonically on a rigid slab, with imaginary modes and those under 50 cm⁻¹ raised to that, which understates the entropy of what is loosely bound.", "°C": [200, 300, 400], "forward": {"rev-vdW-DF2_zero_point_change_to_the_top_eV": -0.15, "rev-vdW-DF2_prefactor_over_the_top_at_300_°C_per_s": "5.0e+12", "log10_rate_constant_per_s": {"rev-vdW-DF2": [8.2, 9.1, 9.7], "r²SCAN+rVV10": [8.2, 9.0, 9.6], "optB88-vdW": [7.4, 8.3, 9.1], "RPBE": [8.1, 8.9, 9.6], "range": [0.8, 0.8, 0.6], "range_without_RPBE": [0.8, 0.8, 0.6]}}, "backward": {"rev-vdW-DF2_zero_point_change_to_the_top_eV": -0.01, "rev-vdW-DF2_prefactor_over_the_top_at_300_°C_per_s": "1.4e+13", "log10_rate_constant_per_s": {"rev-vdW-DF2": [3.4, 5.1, 6.4], "r²SCAN+rVV10": [2.4, 4.3, 5.7], "optB88-vdW": [3.4, 5.2, 6.4], "RPBE": [5.6, 7.0, 7.9], "range": [3.2, 2.7, 2.2], "range_without_RPBE": [1.0, 0.9, 0.7]}}}, "in_rev-vdW-DF2": {"apart": {"Rh(EtCp)*": "Rh to 5 Rh; C to 1 Rh (×4)", "Rh(cyclo[C(CHCH3)CHCHCHCH])*": "Rh to 5 Rh; C to 1 Rh (×5)", "H*": "H to 2 Rh"}, "along_the_path": {"before": {"eV_against_the_top_on_the_structures_mesh": -0.49, "parting_C6–H8_Å": 1.1, "bonded": "Rh to 5 Rh; C to 1 Rh (×4)"}, "top": {"eV_against_the_top_on_the_structures_mesh": 0.0, "parting_C6–H8_Å": 1.43, "bonded": "Rh to 5 Rh; C to 1 Rh (×4); H to 2 Rh"}, "after": {"eV_against_the_top_on_the_structures_mesh": -0.38, "parting_C6–H8_Å": 2.25, "bonded": "Rh to 5 Rh; C to 1 Rh (×4); H to 3 Rh"}}, "at_the_top": {"bonds_to_the_slab_Å": {"Rh1–Rh(s)": [2.56, 2.58, 2.62, 2.71, 2.77], "C6–Rh(s)": [2.33], "H8–Rh(s)": [1.75, 2.0], "C9–Rh(s)": [2.2], "C10–Rh(s)": [2.16], "C12–Rh(s)": [2.18]}, "own_bonds_Å": {"C2–C6": 1.52, "C6–C9": 1.45, "C9–C10": 1.48, "C10–C12": 1.44, "Rh1–C14": 2.22, "C12–C14": 1.47, "Rh1–C16": 2.11, "C9–C16": 1.47, "C14–C16": 1.43}, "bader_charge_e": -0.03, "bader_charges_e": {"Rh1": 0.11, "C2": 0.04, "C6": -0.04, "C9": -0.07, "C10": -0.09, "C12": -0.08, "C14": -0.08, "C16": -0.1}, "work_function_eV": {"clean": 5.15, "with_it": 4.05}, "d_band_centre_of_the_bonded_atoms_when_clean_eV": -1.73, "largest_move_of_a_slab_atom_Å": 0.21, "wavenumbers_cm-1": "575i 64 85 87 103 140 148 171 223 251 301 320 380 393 441 563 575 611 657 731 750 755 799 847 865 946 969 990 1017 1027 1046 1089 1172 1215 1253 1297 1324 1357 1365 1390 1429 1444 1469 2935 3002 3006 3028 3075 3088 3093 3112", "structure_Å": "Rh1 0.00 0.00 0.77; C2 -3.80 0.08 3.29; H3 -4.87 0.27 3.20; H4 -3.57 -0.18 4.34; H5 -3.27 1.00 3.04; C6 -3.37 -1.07 2.38; H7 -4.00 -1.96 2.47; H8 -3.99 -0.58 1.20; C9 -1.95 -1.37 2.27; C10 -1.36 -2.71 2.09; H11 -1.94 -3.63 2.20; C12 0.06 -2.60 2.28; H13 0.72 -3.42 2.55; C14 0.37 -1.20 2.60; H15 1.32 -0.88 3.03; C16 -0.86 -0.46 2.64; H17 -1.01 0.48 3.17; Rh(s) -1.17 0.86 -1.42; Rh(s) 0.96 -0.88 -1.45; Rh(s) 1.28 1.68 -0.67; Rh(s) -0.41 -2.61 0.15; Rh(s) -2.57 -0.88 0.21; Rh(s) -4.71 0.85 0.01"}}, "doubts": ["Some of these results are doubtful; see the notes after them."], "notes_on_the_results": {"doubts": ["Rh(EtCp)* has a ring that lies on the slab, and holds its Rh by only one carbon, so it's well on the way to splitting.", "Rh(cyclo[C(CHCH3)CHCHCHCH])* has a ring that lies on the slab, and holds its Rh by only one carbon, so it's well on the way to splitting."]}, "run_times": ["a search for a fragment's poses with the learned potential PET-MAD (89 atoms): 858 s on 16 vCPUs (AMD EPYC).", "a search for a step's saddles with the learned potential PET-MAD (89 atoms): 698 s on 16 vCPUs (AMD EPYC).", "rev-vdW-DF2 search for a saddle and its ends in our DFT code, with the learned potential PET-MAD choosing the steps (89 atoms): 3,414 s on 16 vCPUs (Intel Xeon).", "rev-vdW-DF2 relaxation of a slab in our DFT code (72 atoms): 34 s on 16 vCPUs (AMD EPYC).", "rev-vdW-DF2 single point on a slab in our DFT code, with a search for lower electronic states, 3 runs (72 to 89 atoms): 25 to 682 s each on 16 vCPUs (AMD EPYC, Intel Xeon).", "r²SCAN+rVV10 single point on a slab in our DFT code, with a search for lower electronic states, 2 runs (72 to 89 atoms): 122 to 166 s each on 16 vCPUs (AMD EPYC).", "optB88-vdW single point on a slab in our DFT code, with a search for lower electronic states, 2 runs (72 to 89 atoms): 38 to 357 s each on 16 vCPUs (AMD EPYC, Intel Xeon).", "RPBE single point on a slab in our DFT code, with a search for lower electronic states, 2 runs (72 to 89 atoms): 29 to 52 s each on 16 vCPUs (AMD EPYC).", "searches for saddles and their ends with a learned potential, and not DFT (89 atoms): 36 s on one shared H100.", "rev-vdW-DF2 force constants of an adsorbate by finite differences in our DFT code, 3 runs (89 atoms): 957 to 1,646 s each on 16 vCPUs (Intel Xeon)."]}